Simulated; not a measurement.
{"material": "RhSi on InGaAs₂(110)", "family": "semiconductors under one contact", "design": {"semiconductor": "InGaAs2", "face": "(110)", "contact": "RhSi"}, "name": "RhSi on InGaAs₂(110)", "semiconductor": "InGaAs2", "semiconductor_face": "(110)", "contact": "RhSi", "contact_structure": "FeSi type", "contact_space_group": "P2_13", "spin": "none, so any magnetic order is left out", "terminating_element": null, "segregated_element": null, "method": "Periodic cells of alternating semiconductor and contact, each with two interfaces and its own orientation of the contact, which takes the strain. The learned potential PET-MAD chose each cell's endings and arrangement. Our DFT code then relaxed all but the semiconductor's middle in r²SCAN (PAW, 480 eV). A barrier joins r²SCAN's Fermi level to the bulk's HSE06 band edges through the electrostatic potential in that middle, with spin–orbit coupling in the valence edge. It and the interface energy are means of the cell's two interfaces. The interface energy is against the bulk semiconductor and the strained contact, whose strain energy is the learned potential's, at the chemical potentials given, which are in the middle of any range that is left free, and against the pure element for any added atoms. That with no reservoir has each cell at the potentials that favour it least, of those that the two crystals allow with the difference between the two mixed elements held as given. A relaxation has settled once its forces are under 0.12 eV/Å and the next step promises under 0.03 eV, or once they are under 0.35 eV/Å and two steps have gained under 0.03 eV.", "check_against_measurements": {"summary": "The calculated electron barriers were compared with 84 published values, for cleanly laid metals and a few silicides on 16 semiconductors, and their difference between two semiconductors under one contact was 0.42 eV off (root mean square), or 0.38 eV without two partly finished cases. Diamond, SiC, GaN and ZnO were then set aside, as their barriers had been 0.6 to 1.2 eV off in separate checks of changing the contact, and on the other eleven it was 0.30 eV off, against 0.58 eV for predicting none, with barriers that were 0.16 eV too low on average, and nearly 0.4 eV on ZnS, ZnTe and CdTe. The difference between two contacts on one III–V crystal was worse than predicting none, and so was that between two nitrides or other such compounds on Si or Ge. On Ge, counting a later comparison, six of the seven contacts that were calculated under 0.35 eV measure 0.49 to 0.60. The ordered alloys, InAs, GaSb, AlSb, AlP, BP, BAs, BeTe, CdSe, the polar faces of CdS, compound contacts on any of these but Si and Ge, hole barriers, interface energies and the effect of changing the face are unchecked.", "properties": {"electron barrier": {"bar": "missed, with an error in a change of 0.42 eV, against a bar of 0.40 and 1.50 for predicting no change, once two partly finished cases are counted", "least_change_taken_as_resolved": "0.45 eV"}}, "failed": {"a barrier's change between two contacts on one III–V crystal": "an error in a change of 0.22 eV, against a bar of 0.40 and 0.17 for predicting no change", "a barrier's change between two nitrides or other such compounds on Si or Ge": "an error in a change of 0.36 eV, against a bar of 0.40 and 0.26 for predicting no change"}}, "notes": ["arsenic's chemical potential is against its layers as r²SCAN relaxed them, which lie much further apart than in grey arsenic", "every interface is clean and at 0 K; the search lets the outer 3 to 4 Å of each crystal mix, which for a reactive metal can take up most or all of the contact, as that may be only 11 Å thick", "the search is short and can miss the lowest arrangement, and the barriers have no image lowering or band bending", "the k-mesh is shifted to leave out the zone's centre, so states at a band's very edge aren't sampled; a negative barrier means that the Fermi level lies in the band, and its size is rough", "VASP supplied the band edges' small steps from the k-mesh to the true extrema, and the spin–orbit shift", "the two mixed elements' chemical potentials differ as the energies of formation of InAs and GaAs do, or as nearly as the contact allows", "InGaAs₂ is an ordered crystal, which stands for the alloy with equal parts"], "caution": "Some of these results are doubtful; see the notes after them.", "electron_barrier_eV": 0.06, "hole_barrier_eV": 0.46, "hse06_band_gap_eV": 0.52, "interface_energy_J_per_m2": 1.15, "interface_energy_with_no_reservoir_J_per_m2": 1.72, "values_are": "means over the cells", "cells_without_a_result": 0, "barrier_standard_error_eV": 0.1, "barrier_standard_error_is": "from the 0.14 eV by which such a contact's cells usually scatter", "chemical_potentials_against_the_elements_eV": {"In": -0.36, "Ga": -0.49, "As": -0.36, "Rh": -0.81, "Si": -0.81}, "cells": [{"contact_face": "(110)", "contact_strains_percent": [3.2, 2.4], "area_angstrom2": 98.4, "formula": "As48Ga25In26Rh48Si40", "electron_barrier_eV": 0.0, "hole_barrier_eV": 0.51, "interface_energy_J_per_m2": 1.1, "rough_electron_barriers_at_the_semiconductors_upper_and_lower_faces_from_the_field_in_its_middle_eV": [-0.15, 0.16], "k_mesh": [4, 2, 1], "largest_force_eV_per_angstrom": 0.07, "relaxation_settled": true, "thickest_mixed_layer_angstrom": 0.0, "contact_atoms": 88, "contact_atoms_over_3.6_angstrom_from_the_semiconductors": 50, "structure_from_the_learned_potential": {"lattice_angstrom": [[8.308, 0.0, 0.0], [0.0, 11.84, 0.0], [2.546, 0.643, 37.589]], "species": ["Si", "Si", "Si", "Si", "Si", "Si", "Si", "Si", "Si", "Rh", "Rh", "Rh", "Si", "Si", "Si", "Rh", "Rh", "Rh", "Rh", "Rh", "Rh", "Si", "Rh", "Ga", "Rh", "Rh", "Ga", "As", "Ga", "Ga", "As", "As", "Ga", "In", "As", "As", "As", "As", "In", "As", "In", "In", "In", "Ga", "Ga", "Ga", "Ga", "As", "As", "As", "As", "As", "In", "As", "In", "As", "In", "As", "In", "Ga", "As", "Ga", "As", "Ga", "As", "Ga", "As", "As", "In", "As", "In", "As", "In", "As", "In", "Ga", "As", "Ga", "As", "Ga", "As", "Ga", "As", "As", "In", "As", "In", "As", "In", "As", "In", "Ga", "As", "Ga", "As", "Ga", "As", "Ga", "As", "As", "As", "As", "As", "In", "In", "In", "In", "Ga", "Ga", "As", "Ga", "Ga", "As", "As", "As", "As", "In", "As", "In", "As", "In", "In", "In", "As", "Rh", "Rh", "Si", "Rh", "Si", "Si", "Rh", "Rh", "Rh", "Rh", "Rh", "Rh", "Si", "Si", "Si", "Rh", "Rh", "Rh", "Si", "Si", "Si", "Si", "Si", "Si", "Si", "Si", "Rh", "Rh", "Rh", "Si", "Rh", "Rh", "Rh", "Rh", "Rh", "Rh", "Rh", "Rh", "Rh", "Si", "Si", "Si", "Si", "Si", "Si", "Si", "Si", "Si", "Si", "Si", "Si", "Rh", "Rh", "Rh", "Rh", "Rh", "Rh", "Rh", "Rh", "Rh", "Rh", "Rh", "Rh"], "cartesian_positions_angstrom": [[1.572, 3.843, -16.195], [7.072, 7.831, -16.163], [4.329, 11.749, -16.165], [8.063, 1.567, -15.592], [2.509, 9.491, -15.542], [5.283, 5.563, -15.533], [7.985, 10.48, -15.153], [2.468, 6.511, -15.167], [5.336, 2.59, -15.152], [3.388, 3.903, -14.671], [6.133, 11.938, -14.64], [0.526, 7.869, -14.604], [8.08, 5.58, -14.485], [2.523, 1.567, -14.434], [5.173, 9.483, -14.36], [3.378, 11.168, -13.793], [0.652, 3.267, -13.784], [6.138, 7.276, -13.791], [3.241, 8.186, -13.704], [6.193, 4.34, -13.667], [0.527, 0.381, -13.642], [7.043, 2.008, -13.095], [7.161, 9.832, -13.025], [1.424, 9.832, -12.988], [4.538, 1.934, -13.01], [1.862, 5.741, -12.999], [4.374, 5.879, -12.765], [2.67, 3.527, -12.33], [5.146, 11.137, -12.067], [7.912, 5.008, -11.842], [7.194, 7.822, -11.657], [1.483, 7.65, -11.635], [7.83, 11.551, -11.36], [2.429, 0.702, -11.417], [6.049, 1.468, -11.022], [4.164, 10.533, -9.563], [4.127, 4.798, -9.487], [8.322, 4.5, -9.402], [2.203, 2.986, -9.399], [0.014, 10.52, -9.192], [6.245, 8.896, -9.322], [2.119, 8.921, -9.292], [6.098, 3.207, -9.023], [4.167, 11.785, -7.318], [4.125, 5.855, -7.294], [8.293, 5.929, -7.313], [0.042, 11.912, -7.197], [2.132, 1.38, -7.291], [6.197, 7.256, -7.287], [2.072, 7.268, -7.273], [6.224, 1.333, -7.217], [0.0, 10.478, -5.193], [6.231, 8.88, -5.193], [0.0, 4.557, -5.193], [6.231, 2.96, -5.193], [4.154, 10.478, -5.193], [2.077, 8.88, -5.193], [4.154, 4.557, -5.193], [2.077, 2.96, -5.193], [0.0, 0.0, -3.116], [6.231, 7.283, -3.116], [0.0, 5.92, -3.116], [6.231, 1.363, -3.116], [4.154, 0.0, -3.116], [2.077, 7.283, -3.116], [4.154, 5.92, -3.116], [2.077, 1.363, -3.116], [0.0, 10.478, -1.038], [6.231, 8.88, -1.038], [0.0, 4.557, -1.038], [6.231, 2.96, -1.038], [4.154, 10.478, -1.038], [2.077, 8.88, -1.038], [4.154, 4.557, -1.038], [2.077, 2.96, -1.038], [0.0, 0.0, 1.038], [6.231, 7.283, 1.038], [0.0, 5.92, 1.038], [6.231, 1.363, 1.038], [4.154, 0.0, 1.038], [2.077, 7.283, 1.038], [4.154, 5.92, 1.038], [2.077, 1.363, 1.038], [0.0, 10.478, 3.116], [6.231, 8.88, 3.116], [0.0, 4.557, 3.116], [6.231, 2.96, 3.116], [4.154, 10.478, 3.116], [2.077, 8.88, 3.116], [4.154, 4.557, 3.116], [2.077, 2.96, 3.116], [0.0, 0.0, 5.193], [6.231, 7.283, 5.193], [0.0, 5.92, 5.193], [6.231, 1.363, 5.193], [4.154, 0.0, 5.193], [2.077, 7.283, 5.193], [4.154, 5.92, 5.193], [2.077, 1.363, 5.193], [8.305, 4.531, 7.21], [4.126, 10.465, 7.238], [4.172, 4.553, 7.286], [8.306, 10.451, 7.284], [6.223, 8.92, 7.238], [2.078, 2.982, 7.236], [2.089, 8.848, 7.295], [6.212, 2.929, 7.325], [0.145, 6.095, 9.074], [4.022, 11.871, 9.236], [1.89, 1.3, 9.246], [4.374, 5.812, 9.409], [8.139, 11.752, 9.392], [6.344, 7.357, 9.324], [2.306, 7.266, 9.395], [6.11, 1.346, 9.505], [8.086, 4.723, 11.088], [1.426, 2.627, 11.416], [3.859, 10.781, 11.594], [5.246, 4.48, 11.655], [8.165, 10.544, 11.627], [1.946, 8.535, 11.718], [7.079, 8.068, 11.748], [5.43, 1.338, 12.125], [2.53, 5.217, 12.565], [5.994, 10.514, 12.966], [0.47, 6.502, 13.116], [2.557, 0.412, 13.238], [3.294, 2.72, 13.289], [7.894, 4.331, 13.457], [5.092, 8.332, 13.518], [0.573, 11.066, 13.939], [3.256, 9.957, 13.977], [5.961, 6.089, 14.028], [0.497, 2.147, 13.997], [3.214, 7.024, 14.035], [6.035, 3.094, 14.071], [7.015, 0.632, 14.5], [1.354, 8.549, 14.618], [4.203, 4.58, 14.757], [4.605, 0.584, 14.822], [7.262, 8.577, 14.83], [1.748, 4.629, 14.859], [5.262, 10.208, 15.343], [7.933, 6.311, 15.376], [2.378, 2.333, 15.421], [2.303, 11.145, 15.811], [7.829, 3.213, 15.871], [5.03, 7.184, 15.886], [5.188, 2.237, 16.432], [7.894, 10.192, 16.443], [0.336, 0.595, 16.432], [5.844, 4.548, 16.52], [3.055, 8.522, 16.45], [2.321, 6.269, 16.481], [3.144, 1.097, 17.253], [0.313, 5.071, 17.276], [5.861, 8.992, 17.299], [5.881, 11.917, 17.31], [3.057, 4.064, 17.306], [0.297, 8.019, 17.299], [1.724, 10.488, 18.075], [7.277, 2.56, 18.069], [4.455, 6.542, 18.095], [4.11, 10.448, 18.1], [1.352, 2.526, 18.094], [6.859, 6.508, 18.116], [5.009, 4.244, 18.708], [2.267, 8.206, 18.689], [7.845, 12.119, 18.678], [5.072, 1.242, 19.173], [2.275, 5.244, 19.166], [7.821, 9.169, 19.187], [2.321, 12.132, 19.739], [7.853, 4.25, 19.728], [5.087, 8.2, 19.754], [3.109, 2.535, 19.756], [0.315, 6.506, 19.788], [5.863, 10.451, 19.796], [5.887, 3.061, 20.506], [3.098, 7.042, 20.553], [0.335, 10.977, 20.56], [0.321, 2.092, 20.496], [5.853, 6.017, 20.526], [3.086, 9.982, 20.55], [4.475, 0.611, 21.411], [1.753, 4.548, 21.383], [7.24, 8.506, 21.414]]}, "structure_relaxed_in_r2scan": {"lattice_angstrom": [[8.308, 0.0, 0.0], [0.0, 11.84, 0.0], [2.598, 0.65, 37.435]], "species": ["Si", "Si", "Si", "Si", "Si", "Si", "Si", "Si", "Si", "Rh", "Rh", "Rh", "Si", "Si", "Si", "Rh", "Rh", "Rh", "Rh", "Rh", "Rh", "Si", "Rh", "Ga", "Rh", "Rh", "Ga", "As", "Ga", "Ga", "As", "As", "Ga", "In", "As", "As", "As", "As", "In", "As", "In", "In", "In", "Ga", "Ga", "Ga", "Ga", "As", "As", "As", "As", "As", "In", "As", "In", "As", "In", "As", "In", "Ga", "As", "Ga", "As", "Ga", "As", "Ga", "As", "As", "In", "As", "In", "As", "In", "As", "In", "Ga", "As", "Ga", "As", "Ga", "As", "Ga", "As", "As", "In", "As", "In", "As", "In", "As", "In", "Ga", "As", "Ga", "As", "Ga", "As", "Ga", "As", "As", "As", "As", "As", "In", "In", "In", "In", "Ga", "Ga", "As", "Ga", "Ga", "As", "As", "As", "As", "In", "As", "In", "As", "In", "In", "In", "As", "Rh", "Rh", "Si", "Rh", "Si", "Si", "Rh", "Rh", "Rh", "Rh", "Rh", "Rh", "Si", "Si", "Si", "Rh", "Rh", "Rh", "Si", "Si", "Si", "Si", "Si", "Si", "Si", "Si", "Rh", "Rh", "Rh", "Si", "Rh", "Rh", "Rh", "Rh", "Rh", "Rh", "Rh", "Rh", "Rh", "Si", "Si", "Si", "Si", "Si", "Si", "Si", "Si", "Si", "Si", "Si", "Si", "Rh", "Rh", "Rh", "Rh", "Rh", "Rh", "Rh", "Rh", "Rh", "Rh", "Rh", "Rh"], "cartesian_positions_angstrom": [[1.548, 3.839, -16.212], [7.043, 7.825, -16.183], [4.282, 11.758, -16.158], [8.054, 1.534, -15.6], [2.481, 9.45, -15.548], [5.304, 5.511, -15.542], [8.025, 10.51, -15.193], [2.518, 6.446, -15.204], [5.357, 2.582, -15.205], [3.421, 3.989, -14.686], [6.157, 12.043, -14.663], [0.513, 7.909, -14.592], [8.116, 5.568, -14.528], [2.535, 1.578, -14.478], [5.135, 9.49, -14.438], [3.353, 11.154, -13.882], [0.701, 3.252, -13.864], [6.16, 7.314, -13.846], [3.193, 8.167, -13.682], [6.232, 4.379, -13.634], [0.534, 0.412, -13.591], [7.067, 2.056, -13.101], [7.129, 9.864, -13.08], [1.396, 9.864, -12.995], [4.536, 1.976, -13.045], [1.834, 5.742, -13.03], [4.399, 5.865, -12.75], [2.691, 3.549, -12.354], [5.141, 11.207, -12.185], [7.921, 5.01, -11.843], [7.248, 7.896, -11.704], [1.492, 7.649, -11.63], [7.788, 11.575, -11.356], [2.402, 0.713, -11.451], [6.024, 1.498, -11.023], [4.194, 10.549, -9.582], [4.062, 4.778, -9.487], [8.336, 4.486, -9.397], [2.176, 2.89, -9.419], [0.028, 10.514, -9.2], [6.256, 8.883, -9.346], [2.153, 8.927, -9.314], [6.077, 3.239, -9.043], [4.169, 11.774, -7.332], [4.112, 5.854, -7.305], [8.297, 5.932, -7.318], [0.03, 11.913, -7.206], [2.127, 1.364, -7.26], [6.194, 7.252, -7.288], [2.071, 7.283, -7.276], [6.214, 1.348, -7.235], [0.0, 10.478, -5.193], [6.231, 8.88, -5.193], [0.0, 4.557, -5.193], [6.231, 2.96, -5.193], [4.154, 10.478, -5.193], [2.077, 8.88, -5.193], [4.154, 4.557, -5.193], [2.077, 2.96, -5.193], [0.0, 0.0, -3.116], [6.231, 7.283, -3.116], [0.0, 5.92, -3.116], [6.231, 1.363, -3.116], [4.154, 0.0, -3.116], [2.077, 7.283, -3.116], [4.154, 5.92, -3.116], [2.077, 1.363, -3.116], [0.0, 10.478, -1.038], [6.231, 8.88, -1.038], [0.0, 4.557, -1.038], [6.231, 2.96, -1.038], [4.154, 10.478, -1.038], [2.077, 8.88, -1.038], [4.154, 4.557, -1.038], [2.077, 2.96, -1.038], [0.0, 0.0, 1.038], [6.231, 7.283, 1.038], [0.0, 5.92, 1.038], [6.231, 1.363, 1.038], [4.154, 0.0, 1.038], [2.077, 7.283, 1.038], [4.154, 5.92, 1.038], [2.077, 1.363, 1.038], [0.0, 10.478, 3.116], [6.231, 8.88, 3.116], [0.0, 4.557, 3.116], [6.231, 2.96, 3.116], [4.154, 10.478, 3.116], [2.077, 8.88, 3.116], [4.154, 4.557, 3.116], [2.077, 2.96, 3.116], [0.0, 0.0, 5.193], [6.231, 7.283, 5.193], [0.0, 5.92, 5.193], [6.231, 1.363, 5.193], [4.154, 0.0, 5.193], [2.077, 7.283, 5.193], [4.154, 5.92, 5.193], [2.077, 1.363, 5.193], [8.292, 4.534, 7.214], [4.115, 10.466, 7.22], [4.164, 4.551, 7.275], [8.307, 10.465, 7.283], [6.222, 8.931, 7.241], [2.066, 2.979, 7.249], [2.081, 8.85, 7.304], [6.199, 2.91, 7.352], [0.158, 6.131, 9.063], [4.01, 11.853, 9.229], [1.886, 1.292, 9.26], [4.405, 5.798, 9.412], [8.12, 11.73, 9.422], [6.351, 7.374, 9.324], [2.323, 7.29, 9.412], [6.086, 1.334, 9.54], [8.157, 4.772, 11.083], [1.312, 2.562, 11.439], [3.847, 10.81, 11.59], [5.28, 4.474, 11.655], [8.115, 10.508, 11.663], [1.844, 8.528, 11.743], [7.033, 7.982, 11.808], [5.419, 1.317, 12.198], [2.512, 5.155, 12.546], [5.934, 10.448, 12.939], [0.488, 6.495, 13.159], [2.519, 0.38, 13.249], [3.241, 2.702, 13.308], [7.852, 4.293, 13.438], [5.018, 8.275, 13.516], [0.534, 10.99, 14.021], [3.206, 9.899, 13.879], [5.944, 6.07, 13.896], [0.451, 2.066, 13.936], [3.206, 6.914, 14.122], [6.014, 3.061, 14.13], [6.982, 0.575, 14.603], [1.314, 8.482, 14.666], [4.185, 4.558, 14.776], [4.539, 0.507, 14.798], [7.152, 8.575, 14.811], [1.651, 4.561, 14.844], [5.219, 10.11, 15.377], [7.882, 6.225, 15.403], [2.335, 2.198, 15.431], [2.347, 11.072, 15.793], [7.886, 3.198, 15.838], [5.109, 7.131, 15.873], [5.153, 2.245, 16.395], [7.904, 10.198, 16.415], [0.451, 0.709, 16.384], [5.986, 4.746, 16.424], [3.178, 8.627, 16.398], [2.339, 6.25, 16.444], [3.233, 0.93, 17.335], [0.453, 4.927, 17.375], [5.961, 8.838, 17.398], [5.988, 11.78, 17.12], [3.209, 3.886, 17.066], [0.408, 7.896, 17.078], [1.564, 10.43, 18.009], [7.104, 2.524, 17.966], [4.288, 6.459, 18.013], [4.124, 10.402, 18.012], [1.366, 2.514, 17.998], [6.894, 6.496, 18.024], [5.109, 4.148, 18.602], [2.322, 8.12, 18.62], [7.886, 12.052, 18.618], [5.127, 1.182, 19.057], [2.356, 5.159, 19.035], [7.876, 9.107, 19.072], [2.346, 12.131, 19.643], [7.902, 4.243, 19.638], [5.128, 8.179, 19.662], [3.222, 2.676, 19.635], [0.452, 6.666, 19.67], [5.966, 10.575, 19.696], [5.99, 2.931, 20.533], [3.227, 6.895, 20.573], [0.418, 10.855, 20.599], [0.423, 1.958, 20.214], [5.989, 5.881, 20.246], [3.183, 9.847, 20.3], [4.335, 0.559, 21.277], [1.642, 4.492, 21.243], [7.136, 8.44, 21.296]]}}, {"contact_face": "(110)", "contact_strains_percent": [3.2, 2.4], "area_angstrom2": 98.4, "formula": "As48Ga25In25Rh57Si50", "electron_barrier_eV": 0.11, "hole_barrier_eV": 0.41, "interface_energy_J_per_m2": 1.2, "k_mesh": [4, 2, 1], "largest_force_eV_per_angstrom": 0.075, "relaxation_settled": true, "thickest_mixed_layer_angstrom": 1.2, "contact_atoms": 107, "contact_atoms_over_3.6_angstrom_from_the_semiconductors": 68, "structure_from_the_learned_potential": {"lattice_angstrom": [[8.308, 0.0, 0.0], [0.0, 11.84, 0.0], [2.589, -3.926, 40.147]], "species": ["Rh", "Rh", "Rh", "Rh", "Rh", "Rh", "Si", "Si", "Si", "Si", "Si", "Si", "Ga", "Si", "Si", "Si", "Si", "Rh", "Si", "Rh", "Rh", "Rh", "Rh", "Rh", "Rh", "Rh", "Rh", "As", "Ga", "As", "Ga", "Ga", "As", "Ga", "As", "In", "As", "In", "As", "As", "As", "In", "In", "Ga", "Ga", "Ga", "Ga", "As", "As", "As", "As", "As", "In", "As", "In", "As", "In", "As", "In", "Ga", "As", "Ga", "As", "Ga", "As", "Ga", "As", "As", "In", "As", "In", "As", "In", "As", "In", "Ga", "As", "Ga", "As", "Ga", "As", "Ga", "As", "As", "In", "As", "In", "As", "In", "As", "In", "Ga", "As", "Ga", "As", "Ga", "As", "Ga", "As", "As", "As", "As", "As", "In", "In", "In", "In", "Ga", "As", "Ga", "Ga", "Ga", "As", "As", "As", "As", "In", "As", "In", "In", "In", "As", "In", "As", "Rh", "Rh", "Rh", "Si", "Si", "Si", "Rh", "Rh", "Rh", "Rh", "Rh", "Rh", "Si", "Si", "Si", "Rh", "Rh", "Rh", "Si", "Si", "Si", "Si", "Si", "Si", "Si", "Si", "Rh", "Rh", "Rh", "Si", "Rh", "Rh", "Rh", "Rh", "Rh", "Rh", "Rh", "Rh", "Rh", "Si", "Si", "Si", "Si", "Si", "Si", "Si", "Si", "Si", "Si", "Si", "Si", "Rh", "Rh", "Rh", "Rh", "Rh", "Rh", "Rh", "Rh", "Rh", "Rh", "Rh", "Rh", "Si", "Si", "Si", "Si", "Si", "Si", "Si", "Si", "Si", "Si", "Si", "Si", "Rh", "Rh", "Rh", "Rh", "Rh", "Rh"], "cartesian_positions_angstrom": [[7.94, 1.436, -16.281], [2.454, 9.272, -16.142], [5.156, 5.358, -16.132], [1.027, 6.795, -15.498], [6.628, 10.734, -15.465], [3.672, 2.896, -15.462], [6.932, 6.839, -15.3], [4.221, 10.774, -15.267], [1.298, 2.835, -15.26], [0.453, 9.053, -14.849], [3.132, 5.145, -14.804], [6.03, 1.299, -14.756], [0.417, 0.271, -14.162], [3.285, 8.333, -14.083], [5.907, 4.422, -14.095], [0.432, 5.041, -13.907], [3.224, 1.193, -13.768], [7.696, 2.868, -13.724], [5.958, 9.194, -13.624], [5.182, 6.915, -13.598], [2.528, 10.657, -13.548], [5.291, 11.527, -13.123], [2.194, 3.395, -13.04], [7.972, 7.166, -13.043], [2.38, 6.398, -12.998], [4.961, 2.631, -12.952], [8.01, 10.083, -12.953], [1.533, 8.656, -12.053], [4.11, 4.929, -11.936], [6.722, 1.474, -11.81], [0.909, 5.176, -11.418], [3.639, 11.629, -11.362], [6.282, 6.809, -11.389], [0.338, 11.836, -11.272], [2.088, 1.709, -11.201], [6.16, 8.817, -9.62], [4.251, 4.587, -9.389], [6.25, 2.9, -9.529], [8.192, 10.506, -9.268], [4.109, 10.448, -9.291], [0.05, 4.505, -9.258], [1.974, 8.944, -9.339], [2.201, 3.055, -8.98], [4.239, 5.941, -7.293], [4.176, 11.828, -7.235], [8.294, 5.98, -7.254], [8.228, 11.844, -7.215], [6.254, 7.371, -7.345], [2.104, 7.266, -7.33], [6.208, 1.405, -7.327], [2.065, 1.255, -7.162], [0.0, 10.478, -5.193], [6.231, 8.88, -5.193], [0.0, 4.557, -5.193], [6.231, 2.96, -5.193], [4.154, 10.478, -5.193], [2.077, 8.88, -5.193], [4.154, 4.557, -5.193], [2.077, 2.96, -5.193], [0.0, 0.0, -3.116], [6.231, 7.283, -3.116], [0.0, 5.92, -3.116], [6.231, 1.363, -3.116], [4.154, 0.0, -3.116], [2.077, 7.283, -3.116], [4.154, 5.92, -3.116], [2.077, 1.363, -3.116], [0.0, 10.478, -1.038], [6.231, 8.88, -1.038], [0.0, 4.557, -1.038], [6.231, 2.96, -1.038], [4.154, 10.478, -1.038], [2.077, 8.88, -1.038], [4.154, 4.557, -1.038], [2.077, 2.96, -1.038], [0.0, 0.0, 1.038], [6.231, 7.283, 1.038], [0.0, 5.92, 1.038], [6.231, 1.363, 1.038], [4.154, 0.0, 1.038], [2.077, 7.283, 1.038], [4.154, 5.92, 1.038], [2.077, 1.363, 1.038], [0.0, 10.478, 3.116], [6.231, 8.88, 3.116], [0.0, 4.557, 3.116], [6.231, 2.96, 3.116], [4.154, 10.478, 3.116], [2.077, 8.88, 3.116], [4.154, 4.557, 3.116], [2.077, 2.96, 3.116], [0.0, 0.0, 5.193], [6.231, 7.283, 5.193], [0.0, 5.92, 5.193], [6.231, 1.363, 5.193], [4.154, 0.0, 5.193], [2.077, 7.283, 5.193], [4.154, 5.92, 5.193], [2.077, 1.363, 5.193], [0.038, 4.411, 7.147], [4.127, 4.48, 7.197], [0.031, 10.592, 7.299], [4.112, 10.512, 7.32], [6.257, 9.048, 7.178], [2.044, 8.902, 7.301], [6.205, 2.885, 7.34], [2.105, 2.827, 7.338], [0.085, 5.896, 9.04], [6.289, 7.198, 9.025], [4.154, 5.949, 9.128], [8.243, 11.822, 9.496], [4.129, 11.814, 9.461], [2.084, 7.331, 9.435], [6.15, 1.368, 9.52], [2.069, 1.371, 9.544], [8.105, 4.426, 11.151], [0.121, 9.737, 11.328], [4.215, 5.046, 11.381], [2.178, 3.27, 11.434], [6.719, 7.214, 11.543], [5.77, 2.943, 11.641], [4.061, 10.422, 11.682], [2.646, 8.019, 12.068], [0.114, 0.41, 12.64], [2.077, 10.802, 13.169], [4.705, 6.743, 13.252], [7.771, 2.713, 13.387], [5.532, 9.072, 13.419], [0.082, 5.149, 13.407], [2.968, 1.171, 13.532], [7.527, 10.359, 14.044], [4.793, 11.295, 14.056], [7.526, 7.39, 14.048], [2.106, 3.346, 14.142], [4.873, 2.413, 14.209], [1.943, 6.41, 14.199], [3.92, 4.839, 14.599], [1.085, 8.813, 14.602], [6.666, 0.9, 14.69], [6.398, 4.85, 14.899], [3.507, 8.812, 14.917], [0.87, 0.823, 15.002], [5.615, 7.054, 15.431], [2.869, 11.042, 15.48], [0.194, 3.152, 15.548], [5.781, 10.167, 15.928], [0.201, 6.192, 15.908], [3.08, 2.23, 15.973], [5.702, 3.2, 16.468], [2.914, 7.135, 16.49], [5.035, 0.85, 16.575], [7.754, 8.854, 16.5], [2.219, 4.844, 16.56], [0.214, 11.066, 16.6], [2.236, 0.429, 17.431], [4.97, 8.321, 17.338], [7.727, 4.386, 17.394], [7.806, 1.427, 17.392], [2.226, 9.315, 17.395], [4.993, 5.372, 17.35], [3.638, 2.9, 18.167], [6.4, 10.765, 18.202], [0.786, 6.861, 18.148], [1.23, 2.946, 18.18], [4.002, 10.789, 18.18], [6.73, 6.868, 18.141], [0.246, 9.135, 18.751], [3.051, 5.191, 18.748], [5.843, 1.232, 18.768], [0.279, 12.072, 19.256], [3.049, 8.142, 19.24], [5.804, 4.197, 19.226], [3.004, 1.217, 19.807], [5.791, 9.096, 19.843], [0.22, 5.185, 19.808], [2.246, 10.793, 19.882], [5.01, 6.846, 19.842], [7.766, 2.917, 19.851], [7.773, 10.277, 20.662], [2.216, 6.343, 20.605], [4.977, 2.39, 20.615], [5.024, 11.274, 20.641], [7.784, 7.346, 20.674], [2.235, 3.401, 20.605], [0.811, 0.946, 21.486], [3.655, 8.781, 21.479], [6.373, 4.866, 21.484], [6.754, 0.945, 21.461], [1.238, 8.846, 21.51], [4.001, 4.886, 21.436], [5.829, 7.151, 22.1], [0.291, 3.242, 22.069], [3.079, 11.086, 22.092], [5.77, 10.058, 22.522], [0.263, 6.141, 22.524], [3.006, 2.197, 22.475], [0.192, 11.116, 23.169], [3.012, 7.146, 23.186], [5.795, 3.202, 23.188], [7.769, 8.841, 23.162], [2.255, 4.872, 23.055], [4.995, 0.955, 23.053], [5.018, 8.258, 24.004], [7.793, 4.35, 23.966], [2.198, 0.419, 23.929]]}, "structure_relaxed_in_r2scan": {"lattice_angstrom": [[8.308, 0.0, 0.0], [0.0, 11.84, 0.0], [2.636, -3.933, 40.009]], "species": ["Rh", "Rh", "Rh", "Rh", "Rh", "Rh", "Si", "Si", "Si", "Si", "Si", "Si", "Ga", "Si", "Si", "Si", "Si", "Rh", "Si", "Rh", "Rh", "Rh", "Rh", "Rh", "Rh", "Rh", "Rh", "As", "Ga", "As", "Ga", "Ga", "As", "Ga", "As", "In", "As", "In", "As", "As", "As", "In", "In", "Ga", "Ga", "Ga", "Ga", "As", "As", "As", "As", "As", "In", "As", "In", "As", "In", "As", "In", "Ga", "As", "Ga", "As", "Ga", "As", "Ga", "As", "As", "In", "As", "In", "As", "In", "As", "In", "Ga", "As", "Ga", "As", "Ga", "As", "Ga", "As", "As", "In", "As", "In", "As", "In", "As", "In", "Ga", "As", "Ga", "As", "Ga", "As", "Ga", "As", "As", "As", "As", "As", "In", "In", "In", "In", "Ga", "As", "Ga", "Ga", "Ga", "As", "As", "As", "As", "In", "As", "In", "In", "In", "As", "In", "As", "Rh", "Rh", "Rh", "Si", "Si", "Si", "Rh", "Rh", "Rh", "Rh", "Rh", "Rh", "Si", "Si", "Si", "Rh", "Rh", "Rh", "Si", "Si", "Si", "Si", "Si", "Si", "Si", "Si", "Rh", "Rh", "Rh", "Si", "Rh", "Rh", "Rh", "Rh", "Rh", "Rh", "Rh", "Rh", "Rh", "Si", "Si", "Si", "Si", "Si", "Si", "Si", "Si", "Si", "Si", "Si", "Si", "Rh", "Rh", "Rh", "Rh", "Rh", "Rh", "Rh", "Rh", "Rh", "Rh", "Rh", "Rh", "Si", "Si", "Si", "Si", "Si", "Si", "Si", "Si", "Si", "Si", "Si", "Si", "Rh", "Rh", "Rh", "Rh", "Rh", "Rh"], "cartesian_positions_angstrom": [[7.868, 1.483, -16.328], [2.337, 9.322, -16.222], [5.076, 5.436, -16.199], [1.011, 6.797, -15.506], [6.625, 10.761, -15.43], [3.667, 2.914, -15.491], [6.886, 6.869, -15.33], [4.168, 10.759, -15.276], [1.274, 2.826, -15.287], [0.392, 9.05, -14.838], [3.094, 5.137, -14.82], [6.002, 1.283, -14.786], [0.355, 0.273, -14.165], [3.246, 8.332, -14.105], [5.917, 4.473, -14.155], [0.42, 5.066, -13.923], [3.225, 1.18, -13.808], [7.704, 2.892, -13.721], [5.904, 9.213, -13.602], [5.172, 6.925, -13.605], [2.467, 10.6, -13.556], [5.22, 11.549, -13.16], [2.208, 3.387, -13.074], [7.936, 7.178, -13.096], [2.353, 6.382, -13.021], [4.981, 2.656, -13.077], [7.963, 10.091, -12.953], [1.515, 8.663, -12.043], [4.115, 4.93, -11.951], [6.652, 1.578, -11.763], [0.844, 5.123, -11.466], [3.574, 11.603, -11.389], [6.262, 6.781, -11.391], [0.227, 11.872, -11.276], [2.033, 1.67, -11.235], [6.157, 8.815, -9.668], [4.275, 4.581, -9.385], [6.274, 2.884, -9.461], [8.187, 10.499, -9.264], [4.126, 10.467, -9.299], [0.06, 4.51, -9.251], [1.994, 8.953, -9.37], [2.214, 3.042, -9.031], [4.241, 5.941, -7.293], [4.172, 11.824, -7.237], [8.294, 6.0, -7.248], [8.245, 11.836, -7.218], [6.247, 7.387, -7.358], [2.11, 7.28, -7.338], [6.212, 1.383, -7.292], [2.07, 1.268, -7.177], [0.0, 10.478, -5.193], [6.231, 8.88, -5.193], [0.0, 4.557, -5.193], [6.231, 2.96, -5.193], [4.154, 10.478, -5.193], [2.077, 8.88, -5.193], [4.154, 4.557, -5.193], [2.077, 2.96, -5.193], [0.0, 0.0, -3.116], [6.231, 7.283, -3.116], [0.0, 5.92, -3.116], [6.231, 1.363, -3.116], [4.154, 0.0, -3.116], [2.077, 7.283, -3.116], [4.154, 5.92, -3.116], [2.077, 1.363, -3.116], [0.0, 10.478, -1.038], [6.231, 8.88, -1.038], [0.0, 4.557, -1.038], [6.231, 2.96, -1.038], [4.154, 10.478, -1.038], [2.077, 8.88, -1.038], [4.154, 4.557, -1.038], [2.077, 2.96, -1.038], [0.0, 0.0, 1.038], [6.231, 7.283, 1.038], [0.0, 5.92, 1.038], [6.231, 1.363, 1.038], [4.154, 0.0, 1.038], [2.077, 7.283, 1.038], [4.154, 5.92, 1.038], [2.077, 1.363, 1.038], [0.0, 10.478, 3.116], [6.231, 8.88, 3.116], [0.0, 4.557, 3.116], [6.231, 2.96, 3.116], [4.154, 10.478, 3.116], [2.077, 8.88, 3.116], [4.154, 4.557, 3.116], [2.077, 2.96, 3.116], [0.0, 0.0, 5.193], [6.231, 7.283, 5.193], [0.0, 5.92, 5.193], [6.231, 1.363, 5.193], [4.154, 0.0, 5.193], [2.077, 7.283, 5.193], [4.154, 5.92, 5.193], [2.077, 1.363, 5.193], [0.049, 4.391, 7.132], [4.133, 4.46, 7.189], [0.048, 10.592, 7.302], [4.124, 10.514, 7.321], [6.275, 9.049, 7.186], [2.059, 8.898, 7.309], [6.213, 2.871, 7.359], [2.111, 2.8, 7.36], [0.151, 5.889, 9.017], [6.328, 7.178, 9.005], [4.173, 5.941, 9.114], [8.225, 11.766, 9.542], [4.149, 11.805, 9.478], [2.123, 7.338, 9.434], [6.162, 1.365, 9.55], [2.067, 1.334, 9.566], [8.124, 4.416, 11.1], [0.087, 9.733, 11.452], [4.25, 5.018, 11.356], [2.205, 3.248, 11.446], [6.694, 7.023, 11.528], [5.814, 2.932, 11.718], [4.147, 10.398, 11.716], [2.661, 8.023, 12.129], [0.17, 0.434, 12.666], [2.159, 10.805, 13.194], [4.714, 6.725, 13.276], [7.85, 2.752, 13.419], [5.598, 9.077, 13.42], [0.089, 5.203, 13.372], [3.041, 1.21, 13.467], [7.585, 10.419, 14.144], [4.837, 11.296, 14.044], [7.543, 7.473, 13.961], [2.177, 3.363, 14.135], [4.926, 2.414, 14.278], [1.93, 6.434, 14.242], [3.934, 4.88, 14.729], [1.121, 8.83, 14.694], [6.724, 0.934, 14.78], [6.493, 4.912, 14.91], [3.585, 8.807, 14.932], [1.0, 0.826, 14.998], [5.666, 7.164, 15.452], [2.938, 11.11, 15.523], [0.237, 3.255, 15.576], [5.736, 10.154, 15.939], [0.155, 6.226, 15.891], [3.028, 2.199, 15.967], [5.734, 3.204, 16.471], [2.931, 7.115, 16.513], [4.916, 0.738, 16.558], [7.675, 8.749, 16.471], [2.131, 4.77, 16.54], [0.207, 11.051, 16.57], [2.126, 0.507, 17.545], [4.906, 8.401, 17.455], [7.642, 4.479, 17.488], [7.682, 1.524, 17.193], [2.161, 9.406, 17.264], [4.912, 5.465, 17.193], [3.726, 2.92, 18.115], [6.524, 10.794, 18.144], [0.9, 6.883, 18.104], [1.195, 2.93, 18.142], [3.981, 10.802, 18.152], [6.729, 6.877, 18.12], [0.221, 9.171, 18.726], [3.006, 5.225, 18.724], [5.785, 1.276, 18.726], [0.21, 12.117, 19.178], [2.993, 8.169, 19.177], [5.739, 4.236, 19.162], [2.965, 1.207, 19.78], [5.765, 9.073, 19.771], [0.202, 5.169, 19.764], [2.138, 10.643, 19.828], [4.898, 6.682, 19.773], [7.658, 2.755, 19.775], [7.676, 10.364, 20.698], [2.127, 6.446, 20.664], [4.88, 2.481, 20.643], [4.921, 11.36, 20.442], [7.678, 7.433, 20.469], [2.131, 3.502, 20.432], [0.915, 0.973, 21.398], [3.791, 8.797, 21.394], [6.499, 4.882, 21.392], [6.746, 0.927, 21.352], [1.233, 8.828, 21.388], [3.992, 4.875, 21.362], [5.797, 7.162, 22.007], [0.236, 3.275, 21.981], [3.052, 11.102, 21.994], [5.76, 10.07, 22.368], [0.214, 6.193, 22.411], [2.957, 2.208, 22.343], [0.145, 11.106, 23.035], [2.992, 7.133, 23.061], [5.758, 3.198, 23.05], [7.74, 8.734, 23.038], [2.174, 4.796, 22.964], [4.95, 0.888, 22.932], [4.973, 8.282, 23.954], [7.716, 4.408, 23.932], [2.142, 0.424, 23.861]]}}], "notes_on_the_results": {"notes": ["at electron barriers under 0.17 eV the Fermi level is inside r²SCAN's own conduction band, whose electrons may hold the barrier up", "the search could add or remove atoms at the chemical potentials given, as if from a reservoir, and the interface energy includes what that gained; had the two crystals been their only source, with pure elements left over or the alloy's proportions shifted, the same cells would give 1.72 J/m², or less if those elements reacted in turn", "the calculated gap is 0.2 to 0.4 eV narrower than the measured one"]}, "run_times": ["structure search with the learned potential PET-MAD, 2 runs (187 to 205 atoms): 1,130 to 1,386 s each on 16 vCPUs (AMD EPYC).", "r²SCAN relaxation in our DFT code (187 atoms): 929 s on 16 vCPUs (AMD EPYC).", "r²SCAN single point in our DFT code (187 atoms): 555 s on 60 vCPUs (Intel Xeon).", "r²SCAN relaxation in our DFT code (205 atoms): 375 s on 60 vCPUs (Intel Xeon).", "r²SCAN single point in our DFT code (205 atoms): 207 s on 60 vCPUs (AMD EPYC)."]}